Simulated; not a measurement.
{"formula": "TbMnO3", "space_group": "Pnma", "property": "the optical frequencies, with the atoms that move in each", "method": {"name": "lattice dynamics at Γ, starting from the crystal as relaxed in LDA", "program": "our DFT code", "run_in": "LDA", "as_run": ["Our DFT code calculated the vibrations at Γ by perturbation theory in LDA, for the relaxed crystal, in its magnetic order and averaged over that order's domains."], "in_general": "The harmonic frequencies at the zone centre of the primitive cell are calculated in the ground state's own method and magnetic order, for a metal or an insulator. They leave out the longitudinal shift, anharmonicity and the rest of the zone, so they can't show that a crystal is stable. Against 15 or more crystals' measurements, r²SCAN's and HSE06's highest frequency was typically 2 or 3% off, more if soft. Our DFT code gives the force constants, or VASP the forces on displaced atoms, from which our own scripts take them. The scripts impose the crystal's symmetry and the acoustic sum rule, and find the modes.", "caveats": ["The ground state's runs didn't search the filling of the open d or f shell, so a state of lower energy, perhaps with a gap, may have been missed.", "Our PAW files hold the 4f electrons of Tb in the core, as those of a trivalent ion, so its 4f moments and levels are left out unless a method treats that shell by name."]}, "notes": ["Our DFT code calculated the vibrations at Γ by perturbation theory in LDA, for the relaxed crystal, in its magnetic order and averaged over that order's domains."], "structure": {"cell": {"a": 5.696, "b": 7.244, "c": 5.13}, "sites": [["Tb", "4c", 0.0839, 0.25, 0.4781], ["Mn", "4a", 0, 0, 0], ["O", "4c", 0.4709, 0.25, 0.6033], ["O", "8d", 0.182, 0.5504, 0.6984]], "relaxed_in": "LDA", "starting_structure": "a measured one from the Crystallography Open Database"}, "values": {"lowest_optical_vibration_at_Γ_in_cm⁻¹": 92, "highest_vibration_at_Γ_without_the_longitudinal_shift_in_cm⁻¹": 617}, "notes_on_the_results": {"notes": ["Optical vibrations at Γ in cm⁻¹, each with the element that has the largest share of its kinetic energy: 92 (86% Tb), 105 (79% Tb), 114 (97% Tb), 117 (95% Tb), 124 (77% Tb), 143 (96% Tb), 146 (99% Tb), 160 (94% Tb), 170 (99% Tb), 178 (68% Mn), 185 (60% Mn), 190 (38% Tb), 198 (50% Mn), 205 (82% Mn), 211 (56% Mn), 248 (78% Mn), 273 (58% Mn), 275 (77% Mn), 286 (79% Mn), 290 (96% O), 290 (99% O), 293 (46% Mn), 315 (99% O), 318 (60% O), 326 (82% O), 328 (100% O), 336 (97% O), 338 (80% O), 340 (99% O), 342 (100% O), 346 (66% O), 348 (97% O), 366 (97% O), 371 (63% O), 385 (78% Mn), 396 (99% O), 397 (100% O), 409 (81% O), 412 (85% O), 436 (99% O), 439 (100% O), 468 (83% O), 474 (100% O), 494 (79% O), 503 (99% O), 505 (99% O), 519 (88% O), 520 (98% O), 522 (77% O), 526 (83% O), 552 (82% O), 552 (100% O), 554 (100% O), 558 (82% O), 601 (99% O), 606 (85% O), 617 (86% O).", "Each element's frequency in cm⁻¹, if one of its atoms moved in every primitive cell, all in step, with the other atoms held, as a root mean square over sites and directions: Tb 152, Mn 311 and O 431. The root mean square of all the frequencies at Γ, with the three acoustic ones as zero, is 368 cm⁻¹."]}, "run_times": {"this_calculation": ["Our DFT code, LDA DFPT Γ-point phonons with their ground state (40 atoms, 210 k-points, spin-polarised): 7.7 h on 32 vCPUs (AMD EPYC)."]}}